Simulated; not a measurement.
{"property": "core-level binding energies and their shifts (XPS)", "surface": "bare NiAl(110)", "species": "Cl (chlorine atom), adsorbed whole. It is bonded to 1 Al and 2 Ni of the surface, in a hollow with no atom of the next layer beneath it.", "structure_from": "r²SCAN+rVV10 in our DFT code relaxed it, after a search with a learned potential. It's the lowest structure found in which the adsorbate stays whole, and its reactions, which may lead lower, weren't searched for. In that functional it lies at -3.41 eV from the clean slab and the free adsorbate.", "series": ["Core levels after adsorption of single atoms on bare NiAl(110), changing the element", "Core levels after adsorption of Cl on bare silicides and aluminides, changing the compound"], "slab": "The slab was cut from the bulk crystal, with 4 atomic layers. The lowest 2 are held at the bulk's places. Here its cell has 32 Ni, 32 Al and Cl in all, on 0.92 nm², which makes 1.08 of the added species per nm².", "definition": "A binding energy is the energy that takes one electron out of that atom's core shell, with the other electrons relaxed and the nuclei held, as in the main line of an X-ray photoelectron spectrum (XPS). It counts from the Fermi level. For a shift from a gas, the clean face's work function is added. A shift is this line less the other, so that a positive one is a higher binding energy. Its initial-state part is the change in the depth of the shell's Kohn–Sham level without a hole, and its final-state part is the rest, which is negative where the hole is better screened. Satellites, multiplets and vibrations are left out.", "method": "Plane-wave PAW DFT in VASP 6.6.1, in r²SCAN, RPBE and PBEsol, all on that one structure, with a cutoff of 450 eV, real-space projectors, Gaussian smearing of 0.15 eV, a Γ-centred 3×3 mesh, and the Coulomb kernel cut off across the vacuum. The PAW files are Ni, Al_GW and Cl_GW. Each energy is the difference of two self-consistent total energies, with and without the hole (ΔSCF). The hole is spherical and has no spin, and the rest of the core is frozen. The runs have no spin. The electron goes to the Fermi level. Our own classical correction, for a charge and its mirror image with the calculated dipole, takes out the repulsion of the hole's periodic images. Charges are Bader's, from critic2, and count the hole's own. They're only a rough guide to a shift, since a hole makes its atom's basin swell, and the border between two atoms of one element moves easily. So a species' gain of Bader electrons overstates what the hole draws from the slab, most of all where its atom is bonded to the surface. A bond here is a distance within about 0.4 Å of the sum of two covalent radii.", "scale": "The calculation gives only differences, so each functional is made to match one measured line of each element, which no shift depends on: Cl 2p3/2 at 207.39 eV in HCl gas (as given by Beach, 1985); Ni 2p3/2 at 852.8 eV from the Fermi level in NiAl (as given by Hsu et al., 1988); Al 2p3/2 at 72.7 eV from the Fermi level in aluminium (as given by Preobrajenski et al., 2021).", "known_errors": "Our lab check was on faces of metals, clean and with atoms or small molecules. r²SCAN missed 19 measured shifts of the substrate's own top atoms by 0.07 eV on average, or 20% of their mean size (RPBE by 0.06 eV and PBEsol by 0.06 eV), and by 0.1 at most, and had the right sign in 15 of the 15 of 0.2 eV or more. It missed 34 binding energies by 0.20 eV on average, or 0.05% (RPBE by 0.26 eV and PBEsol by 0.27 eV), and by 0.7 at most. In a change of those from one species or surface to another it missed by 0.29 eV, or 23% of the changes' mean size. That met our own marks. It had no case like this one, with such a species on this sort of substrate, so these values' errors may be larger. The scale of Al is set in a metallic crystal, and carries over to other materials less well. On such scales r²SCAN's binding energies of gases were off from measurements by -0.1 to +0.1 eV for Sn, -1.2 to -0.3 eV for Ti, -1.1 to -0.3 eV for Cr, +0.3 to +0.4 eV for Fe and +0.2 to +0.9 eV for Co (at most 0.3%), and no other element was tested. A distance between such a line and another element's has that error too, and shifts between like compounds should be surer. On the molecules by which we chose the PAW files, r²SCAN's shifts differed on average from those of all-electron PySCF, whose whole core relaxes, by 0.09 eV for Cl (3%; 7 molecules; 0.03 eV in the final-state part alone), 0.08 eV for Ni (8%; 3 molecules; 0.23 eV in the final-state part alone) and 0.15 eV for Al (6%; 6 molecules; 0.09 eV in the final-state part alone). In tests on Al, Cu or Ru, a line moved by 0.02 eV on average and 0.07 at most with the holes twice as far apart, at the same coverage (6 holes, in PBEsol); by 0.01 eV on average and 0.02 at most with a finer k-mesh (6 holes, in PBEsol); by 0.04 eV on average and 0.14 at most with a cutoff of 600 eV and exact projectors (6 holes, in r²SCAN). At the top of a tall species the holes' distance moved one by 0.11 eV. No thicker slab of a metal was tested. No shift of a surface species from a free molecule was checked against measurements, and such a one also has the error of the face's vacuum level. The lines are for this coverage, and include the field of the species in the other cells. In three PBEsol tests outside metals, a quarter of the coverage moved a line by 0.14 to 0.37 eV, or 14 to 27% of the species' change to the vacuum level. A line also depends on its structure: bonds 0.02 Å shorter moved one molecule's Hf 4f by 0.22 eV.", "substrate": {"about": "Its own lines are of a hole in a supercell of 128 atoms of the bulk crystal, at the slab's calculated lattice. The scales' crystals have lattices of their own, so even a pure metal's line can differ a little from the one that sets its scale.", "binding_energy_eV": {"Ni 2p3/2": {"r²SCAN": 852.87, "RPBE": 852.87, "PBEsol": 852.87}, "Al 2p3/2": {"r²SCAN": 72.42, "RPBE": 72.48, "PBEsol": 72.46}}, "clean_face's_work_function_eV": {"r²SCAN": 4.83, "RPBE": 4.62, "PBEsol": 4.81}, "work_function_with_the_species_in_r²SCAN_eV": 4.79}, "lines": [{"line": "Cl 2p3/2", "atom": "Cl1", "which_is": "Cl, bonded to Al and 2 Ni of the surface", "atoms_like_it_with_itself": 1, "bond_lengths_ang": {"surface Al": [2.31], "surface Ni": [2.46, 2.46]}, "height_over_the_clean_face's_outermost_heavy_atom_ang": 1.7, "binding_energy_eV": {"r²SCAN": 198.86, "RPBE": 198.9, "PBEsol": 198.94}, "shifts": [{"from": "free HCl's Cl bonded to H", "eV": {"r²SCAN": -3.71, "RPBE": -3.88, "PBEsol": -3.64}, "initial-state_part_in_r²SCAN_eV": 0.69, "final-state_part_in_r²SCAN_eV": -4.4}], "in_r²SCAN": {"bader_charge_without_and_with_the_hole_e": [-0.72, -0.14], "species'_gain_of_bader_electrons_with_the_hole": 0.42, "correction_for_the_hole's_images_already_included_eV": -0.01}}, {"line": "Ni 2p3/2", "atom": "Ni2", "which_is": "surface Ni bonded to 6 Al and 4 Ni, and to Cl of the species", "atoms_like_it_with_itself": 2, "bond_lengths_ang": {"Al": [2.39, 2.42, 2.46, 2.52, 2.53, 2.61], "Ni": [2.79, 2.81, 2.87, 2.88], "species Cl": [2.46]}, "height_over_the_clean_face's_outermost_heavy_atom_ang": -0.1, "binding_energy_eV": {"r²SCAN": 852.42, "RPBE": 852.43, "PBEsol": 852.43}, "shifts": [{"from": "the substrate's own line", "eV": {"r²SCAN": -0.45, "RPBE": -0.45, "PBEsol": -0.44}, "initial-state_part_in_r²SCAN_eV": -0.38, "final-state_part_in_r²SCAN_eV": -0.07}], "in_r²SCAN": {"bader_charge_without_and_with_the_hole_e": [-1.36, -0.59], "correction_for_the_hole's_images_already_included_eV": 0.0}}, {"line": "Al 2p3/2", "atom": "Al3", "which_is": "surface Al bonded to 6 Ni and 4 Al, and to Cl of the species", "atoms_like_it_with_itself": 1, "bond_lengths_ang": {"Ni": [2.41, 2.41, 2.52, 2.52, 2.61, 2.61], "Al": [2.84, 2.9, 2.9, 3.0], "species Cl": [2.31]}, "height_over_the_clean_face's_outermost_heavy_atom_ang": 0.0, "binding_energy_eV": {"r²SCAN": 72.88, "RPBE": 72.9, "PBEsol": 72.89}, "shifts": [{"from": "the substrate's own line", "eV": {"r²SCAN": 0.45, "RPBE": 0.43, "PBEsol": 0.44}, "initial-state_part_in_r²SCAN_eV": 0.57, "final-state_part_in_r²SCAN_eV": -0.12}], "in_r²SCAN": {"bader_charge_without_and_with_the_hole_e": [1.74, 0.3], "correction_for_the_hole's_images_already_included_eV": 0.0}}], "agreement_of_the_functionals": {"shifts_whose_sign_they_agree_on": 3, "shifts_whose_sign_they_disagree_on": 0, "their_mean_span": "0.09 eV, or 6% of the shifts' mean size"}, "clean_face's_top_atoms'_binding_energies_in_r²SCAN_eV": ["Al bonded to 6 Ni and 4 Al, 0.0 Å deep: 72.25", "Ni bonded to 6 Al and 4 Ni, 0.2 Å deep: 852.50", "Al bonded to 8 Ni and 6 Al, 2.1 Å deep: 72.27", "Ni bonded to 8 Al and 6 Ni, 2.1 Å deep: 852.83"], "structure": {"about": "In Å, with z along the outward normal. The atoms with lines are numbered, and the rest of the species and the slab's nearest atoms follow.", "cell_ang": [[11.43, 0.0, 0.0], [-5.715, 8.082, 0.0], [0.0, 0.0, 18.0]], "atoms": ["Cl1 0.00 0.00 0.00", "Ni2 1.44 -0.64 -1.88", "Al3 0.00 1.53 -1.73", "Al 2.85 -0.61 -3.81", "Ni -1.46 3.44 -1.94", "Ni 1.46 3.44 -1.94", "Al 0.00 -0.61 -3.83", "Ni -1.44 -0.64 -1.89", "Al 2.87 -2.64 -1.72", "Ni -1.42 1.40 -3.81", "Ni 1.42 1.40 -3.81", "Al 2.89 1.42 -1.77", "Al 0.00 -2.71 -1.80", "Ni 1.43 -2.62 -3.84", "Al 0.00 3.44 -3.84", "Ni 4.31 -0.61 -1.92", "Al -2.90 1.42 -1.76"]}, "run_times": ["the ground state of a slab in VASP, in PBEsol and then RPBE and then r²SCAN (65 atoms): 698 s on 16 vCPUs (AMD EPYC).", "a core hole of a slab in VASP, in PBEsol and then RPBE and then r²SCAN, 3 runs (65 atoms): 697 to 1,057 s each on 16 vCPUs (AMD EPYC, Intel Xeon)."]}